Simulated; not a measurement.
{"formula": "Sr2LaTa3O11", "space_group": "Immm", "property": "quasiparticle band gap", "method": {"name": "G₀W₀ from r²SCAN, without phonons or spin–orbit coupling, but for the values that name the coupling", "program": "dft", "known_error": "In our tests on 47 oxides of early transition metals, G₀W₀ from r²SCAN was nearly always too wide: by 0.3 eV on average against ten band gaps, and by 1.2 against 37 edges of absorption. With Ti, V or Cr that is probably partly because our basis is incomplete."}, "notes": ["r²SCAN puts the empty f levels of La among the d levels and mixes the two, which GW on fixed orbitals can't undo. Where those states form the conduction bottom, the gap can come out too wide. In our tests on eleven such crystals, a start from HSE06 gave from 0.7 eV less to 0.5 more than one from r²SCAN, and 0.2 less in the median, where in other wide gaps it gives 0.2 to 0.5 more.", "For the gap with spin–orbit coupling, each band edge is moved as the coupling moves it in r²SCAN.", "Excitons absorb light below this gap: by some tens of meV in a covalent semiconductor, by up to several tenths of an eV in an oxide, and by 1 to 4 eV where molecular ions or separate groups, such as NO₂⁻ or VO₄³⁻, hold them.", "The DFT code gives the quasiparticle levels, and our own scripts extrapolate them in plane waves and k-points and interpolate them onto a denser mesh of k-points.", "Coordinates of k are in the reciprocal axes of the conventional cell."], "values": {"band_gap_eV": 5.2, "gap_type": "indirect, but nearly direct", "valence_top_at": "zone-boundary point k = (0, 0, 1)", "conduction_bottom_at": "Γ", "least_direct_gap_eV": 5.21, "least_direct_gap_at": "zone-boundary point k = (0, 0, 1)", "numerical_error_eV": 0.08, "quasiparticle_weight_at_valence_top": 0.76, "quasiparticle_weight_at_conduction_bottom": 0.81, "gap_between_the_same_states_in_r²SCAN_eV": 3.59, "gap_between_the_same_states_with_bare_exchange_eV": 13.5, "band_gap_with_spin_orbit_eV": 5.09, "gap_type_with_spin_orbit": "direct, or nearly so", "conduction_bottom_with_spin_orbit_at": "zone-boundary point k = (0, 0, 1)", "least_direct_gap_with_spin_orbit_eV": 5.09}, "structure": {"cell": {"a": 3.956, "b": 5.705, "c": 21.598}, "sites": [["Sr", "4i", 0, 0, 0.2962], ["La", "2b", 0, 0.5, 0.5], ["Ta", "2d", 0.5, 0, 0.5], ["Ta", "4i", 0, 0, 0.1356], ["O", "2c", 0.5, 0.5, 0], ["O", "4j", 0.5, 0, 0.1207], ["O", "8l", 0, 0.2366, 0.0596], ["O", "8l", 0, 0.2376, 0.1948]], "relaxed_in": "r²SCAN", "starting_structure": "a calculated one from the Materials Project"}, "ground_state": {"method": "r²SCAN", "program": "dft", "energy_above_hull_meV_per_atom": 24, "band_gap_eV": 3.59, "band_gap_with_spin_orbit_eV": 3.51, "magnetic_order": "none"}, "notes_on_the_results": {"notes": ["At their nearest, the two edges' k-points lie 0.29 Å⁻¹ apart.", "Other k-points, in another valley or along a flat band, lie so near an edge in energy that whether the gap is direct is too close to tell. Taken at face value, the valence band is about as high at a point near k = (0.17, 0, 1) as at the zone-boundary point k = (0, 0, 1), and the conduction band is 0.01 eV higher at the zone-boundary point k = (0, 0, 1) than at Γ.", "On 25 k-points, with the screening and the empty bands cut off at 100 eV, G₀W₀'s gap is an unconverged 4.84 eV. Extrapolating the mesh, from 15 and 25 points, changes that by +0.02 eV. Extrapolating the basis, by runs with harder PAW files and cutoffs of up to 260 eV on a coarser mesh, and by a remainder that is fitted to higher cutoffs in small cells, changes it by +0.34 eV. An edge lies between the mesh's points, where the correction is interpolated. The numerical error is about ±0.08 eV, mostly from the basis."]}, "run_times": {"this_property": ["G₀W₀@r²SCAN quasiparticle energies with their ground state, 3 runs (17 atoms): from 15 s (2×2×2 k-mesh, 621 bands, 100 eV screening cutoff) to 75 s (2×2×2 k-mesh, 684 bands, 105 eV screening cutoff) on 4 vCPUs, summing to 2.0 min.", "G₀W₀@r²SCAN quasiparticle energies with their ground state, 2 runs (17 atoms): 36 s (25 k-points, 621 bands, 100 eV screening cutoff) and 73 s (2×2×2 k-mesh, 1,262 bands, 165 eV screening cutoff) on 16 vCPUs (Intel Xeon).", "G₀W₀@r²SCAN quasiparticle energies with their ground state (17 atoms, 2×2×2 k-mesh, 2,409 bands, 260 eV screening cutoff): 57 s on 60 vCPUs (Intel Xeon).", "r²SCAN single point with band energies (17 atoms, 40 k-points, bands at 11 k-points): 13 s on 4 vCPUs (Intel Xeon).", "r²SCAN+SOC single point with band energies (17 atoms, 40 k-points, with a search for the band edges over many further k-points): 25 s on 16 vCPUs (Intel Xeon).", "Together these used 1.7 vCPU-hours."]}}